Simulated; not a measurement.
{"formula": "BiGaTe", "space_group": "Pm", "property": "relaxed structure and formation energy", "method": {"name": "r²SCAN+rVV10", "program": "our DFT code", "known_error": "On layered crystals in our tests, it missed measured formation enthalpies by 0.08 eV per atom and volumes by 1.9% on average. Its competing phases and elements may have used any of our builds. Put on one zero, their energies agreed within 0.13 meV per atom in nine of ten, but about one magnetic run in fifty ended in another state."}, "notes": ["A learned potential took the relaxation's first steps, and DFT finished it. No distortion of lower symmetry was looked for, except any that an order of spins or orbitals brings, so the crystal may be unstable against one.", "The values with spin–orbit coupling rest on a further run, with no atom moved. All the others leave it out. In our tests on six compounds, our DFT code and VASP differed by 0.01 eV per atom on average in the coupling's effect on the formation energy.", "The hull is built from a list of measured and predicted phases of these elements, in the same method. Most of those were relaxed by a learned potential and then loosely by DFT, which in a few left the potential's cell as it was.", "Without spin–orbit coupling, which lowers free atoms of Tl, Pb, Bi and Po, the cohesive energy is too high.", "A label such as Bi1 counts that element's sites, in the structure's order.", "The formation energy is relative to rhombohedral Bi, α-Ga and trigonal Te.", "Our list of phases has no other structure of this formula, so none was compared.", "Its two gaps alone don't show whether spin–orbit coupling has inverted the bands.", "Without spin–orbit coupling, the gap in r²SCAN+rVV10 of a compound of Pb, Bi or Po can be far wider than the real one, as it is in PbTe and Bi₂Te₃.", "With spin–orbit coupling a gap in r²SCAN+rVV10 is usually too narrow, unless the bands are inverted, so it needn't be nearer the real one than the gap without."], "structure": {"cell": {"a": 6.856, "b": 4.163, "c": 7.632, "beta": 106.73}, "sites": [["Bi", "1a", 0, 0, 0], ["Bi", "1b", 0.3189, 0.5, 0.0157], ["Ga", "1a", 0.0438, 0, 0.3646], ["Ga", "1b", 0.5022, 0.5, 0.3856], ["Te", "1a", 0.4261, 0, 0.5795], ["Te", "1b", 0.9066, 0.5, 0.5156]], "relaxed_in": "r²SCAN+rVV10", "before_relaxation": {"source": "a calculated one from the Alexandria database", "space_group": "Pm", "cell": {"a": 6.999, "b": 4.23, "c": 7.874, "beta": 106.73}, "sites": [["Bi", "1a", 0, 0, 0], ["Bi", "1b", 0.3127, 0.5, 0.0135], ["Ga", "1a", 0.043, 0, 0.3596], ["Ga", "1b", 0.5004, 0.5, 0.3778], ["Te", "1a", 0.4241, 0, 0.5684], ["Te", "1b", 0.9043, 0.5, 0.5077]]}}, "values": {"formation_energy_eV_per_atom": -0.227, "energy_above_hull_meV_per_atom": 50, "cohesive_energy_eV_per_atom": 2.92, "band_gap_eV": 0.99, "gap_is_direct": false, "least_direct_gap_eV": 1.1, "density_g_per_cm3": 6.47, "volume_Å3_per_atom": 34.77, "magnetic_order": "none", "formation_energy_with_spin_orbit_eV_per_atom": -0.211, "band_gap_with_spin_orbit_eV": 0.44, "least_direct_gap_with_spin_orbit_eV": 0.6, "dimensions_of_bonding": 2, "is_polar": true, "nearest_neighbours_Å": {"Ga–Te": 2.66, "Bi–Ga": 2.71}, "neighbours": {"Bi1": "1 Ga at 2.71 Å and 2 Bi at 3.00 Å", "Bi2": "1 Ga at 2.74 Å and 2 Bi at 3.00 Å", "Ga1": "3 Te (1 at 2.66 and 2 at 2.68 Å) and 1 Bi at 2.71 Å [GaTe₃Bi tetrahedron, angles 98 to 120°]", "Ga2": "3 Te (1 at 2.66 and 2 at 2.69 Å) and 1 Bi at 2.74 Å [GaTe₃Bi tetrahedron, angles 98 to 120°]", "Te1": "3 Ga (1 at 2.66 and 2 at 2.69 Å) [TeGa₃ trigonal pyramid]", "Te2": "3 Ga (1 at 2.66 and 2 at 2.68 Å) [TeGa₃ trigonal pyramid]"}, "shortest_distances_of_other_pairs_Å": {"Ga–Ga": 3.73}, "lowest_mixture_of_other_formulas": [{"formula": "GaTe", "space_group": "C2/m", "share_of_atoms": 0.667, "formation_energy_eV_per_atom": -0.416, "structure_is_from": "the Materials Project"}, {"formula": "Bi", "share_of_atoms": 0.333}], "energy_above_that_mixture_meV_per_atom": 50}, "notes_on_the_results": {"notes": ["Through its 3 Te, each Ga shares corners with 6 Ga (Ga–Te–Ga 88 to 107°). That count leaves out Bi.", "The strongest bonds, judged by their lengths, form layers, and the shortest contact between those is Bi–Te at 4.04 Å.", "No moments survive from a start with parallel spins.", "The band gap is indirect, from the zone-boundary point k = (0.5, 0, 0) to a point near k = (0.53, 0, −0.19). At their nearest, the two edges' k-points lie 0.16 Å⁻¹ apart. The least direct gap lies at a point near k = (0.49, 0, −0.09). Here k is in the reciprocal axes of the conventional cell."]}, "run_times": {"relaxation_and_ground_state": ["The learned potential PET-MAD, first guess at the structure, which DFT may not use (6 atoms): 13 s on 4 vCPUs (AMD EPYC).", "Our DFT code, r²SCAN+rVV10 single point, 2 runs (6 atoms): 9 s (32 k-points) and 18 s (48 k-points, spin-polarised) on 4 vCPUs (AMD EPYC).", "Our DFT code, r²SCAN+rVV10 relaxation (6 atoms, 48 k-points, 9 steps): 33 s on 4 vCPUs (AMD EPYC).", "Our DFT code, r²SCAN+rVV10 relaxation (6 atoms, 200 k-points, 6 steps): 23 s on 16 vCPUs (AMD EPYC).", "Our DFT code, r²SCAN+rVV10 single point with band energies (6 atoms, 50 k-points, bands at 113 k-points): 12 s on 16 vCPUs (AMD EPYC).", "Our DFT code, r²SCAN+rVV10 single point with band energies, 3 runs (6 atoms, 50 k-points): from 13 s (bands at 22 k-points) to 27 s (bands at 66 k-points) on 4 vCPUs (AMD EPYC), summing to 57 s.", "Our DFT code, r²SCAN+rVV10+SOC single point with band energies, 2 runs (6 atoms, 32 k-points): 10 s (bands at 13 k-points) and 11 s (with a search for the band edges over many further k-points) on 16 vCPUs (AMD EPYC).", "Together these used 24 vCPU-minutes."]}}